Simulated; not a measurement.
{"formula": "La2Au2Bi", "space_group": "P4/mbm", "property": "orbital make-up of the electronic states", "method": {"name": "r²SCAN+rVV10, with Löwdin's projections of the states", "program": "our DFT code", "known_error": "In our tests on 61 crystals, our DFT code and VASP agreed within 0.05 eV on a centre and 1 point on a share nine times in ten, but another choice of orbitals often changes a share by 10 to 60% of itself, and typically moves a centre by 0.1 eV, or by 0.3 for an early metal's d and 0.7 for a metal's p."}, "notes": ["Our DFT code projects the states on free atoms' orbitals, made orthogonal by Löwdin's method, and our own script averages over energy, so counts and shares are approximate.", "A shell's centre is the mean energy of the middle 80% of its filled states, over all its element's atoms, and its marks are the means around their 10% and 90% points. Its count includes its share of the bonds, so a formally empty shell has one too.", "Energies are from the Fermi level, and states are counted down to −12 eV, or −17 for La 5d, Bi 6s and Bi 6p. A shell may have gaps between its marks, so its centre is a mean and needn't be a level. Weight in a distant band can pull a mark far out, and the centre too.", "Densities of states are of both spins, and are converged to about 5%, except beside narrow peaks and in dips. Those at the Fermi level are averaged over about 0.1 eV, so beside a steep edge they take in its tail.", "The rest of the states lies in shells that aren't named, such as most elements' outer s, or in no orbital, as between the atoms. Most metals' empty p shells aren't projected on, so their neighbours' counts and shares take in part of that weight.", "The d shell of La is wide enough to take in part of the neighbours' states, so its weight in the filled states and at the Fermi level can be too high.", "The f shell of La is empty in the free atom, so its count is mixed in from other states, and its weight in the filled states and at the Fermi level depends much on the projection.", "These states are calculated without spin–orbit coupling, which would split Au 5d and Bi 6p."], "values": {"filled_shells": {"La 5d": {"electrons_per_atom": 2.1, "centre_eV": -2.7, "lower_mark_eV": -6.3, "upper_mark_eV": -0.4}, "La 4f": {"electrons_per_atom": 0.2, "centre_eV": -2.2, "lower_mark_eV": -5.4, "upper_mark_eV": -0.3}, "Au 5d": {"electrons_per_atom": 9.5, "centre_eV": -5.15, "lower_mark_eV": -6.0, "upper_mark_eV": -4.3}, "Bi 6s": {"electrons_per_atom": 1.7, "centre_eV": -11.03, "lower_mark_eV": -11.3, "upper_mark_eV": -7.2}, "Bi 6p": {"electrons_per_atom": 3.6, "centre_eV": -2.5, "lower_mark_eV": -5.4, "upper_mark_eV": -0.7}}, "states_at_the_fermi_level_per_eV_per_atom": 0.44, "mean_states_per_eV_per_atom_in_ranges_from_the_fermi_level": {"−1.5 to 0 eV": 0.5, "−0.3 to 0 eV": 0.43, "0 to 0.3 eV": 0.63, "0 to 1.5 eV": 0.83}, "shares_at_the_fermi_level_percent": {"La 5d": 54, "Bi 6p": 9, "La 4f": 8, "Au 5d": 3, "Bi 6s": 2, "the rest": 25}, "states_at_the_fermi_level_per_eV_per_atom_of_its_element": {"La 5d": 0.6, "La 4f": 0.084, "Au 5d": 0.033, "Bi 6s": 0.041, "Bi 6p": 0.2}}, "structure": {"cell": {"a": 8.055, "c": 4.179}, "sites": [["La", "4g", 0.1747, 0.6747, 0], ["Au", "4h", 0.377, 0.877, 0.5], ["Bi", "2b", 0, 0, 0.5]], "relaxed_in": "r²SCAN+rVV10", "starting_structure": "a calculated one from the Open Quantum Materials Database"}, "ground_state": {"method": "r²SCAN+rVV10", "program": "our DFT code", "energy_above_hull_meV_per_atom": 89, "magnetic_order": "none"}, "notes_on_the_results": {"notes": ["Within 1.5 eV of the Fermi level the density of states, per eV and atom and averaged over about 0.1 eV, is highest (1.69) at the upper end of that range. Within 1.5 eV of the Fermi level it is lowest (0.32) at −1.45 eV."]}, "run_times": {"this_property": ["Our DFT code, r²SCAN+rVV10 single point with density of states (10 atoms, 225 k-points, 1,024-point k-mesh for the density of states): 27 s on 16 vCPUs (AMD EPYC)."]}}